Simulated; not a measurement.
{"formula": "C32H36FeN4", "space_group": "P-1", "property": "band gap and magnetic moments under pressure", "method": {"name": "r²SCAN+rVV10, from cells of slightly less and more volume with the shape and atoms relaxed, at 0 K", "program": "dft", "known_error": "In our tests of r²SCAN on nine mostly stiff crystals without moments, the gap's dE/d ln V was on average 1.0 eV from the measured one and its dE/dP 7 meV per GPa, though a soft crystal's error per GPa can be many times that, and those tests say nothing of a magnet's slopes."}, "notes": ["Its molecules, chains or layers are only weakly bound to one another, so the modulus, and any slope per GPa, is rough.", "The remaining notes are on the crystal's structure and ground state.", "Without a U, the gap in r²SCAN+rVV10 of a compound with moments on an open d shell can be several times too narrow.", "r²SCAN+rVV10 can choose the wrong magnetic order, or give one to a crystal that really has none."], "caution": "Some of these results are doubtful; see the notes after them.", "values": {"gap_slope_with_pressure_meV_per_GPa": -53.7, "gap_slope_with_log_volume_eV": 0.68, "least_direct_gap_slope_with_log_volume_eV": 0.58, "log_moment_slope_with_log_volume": null, "hydrostatic_bulk_modulus_GPa": 12.7}, "structure": {"cell": {"a": 5.098, "b": 9.89, "c": 12.215, "alpha": 79.97, "beta": 85.35, "gamma": 88.63}, "sites": [["N", "2i", 0.1473, 0.0397, 0.8476], ["N", "2i", 0.2268, 0.117, 0.0586], ["H", "2i", 0.0201, 0.4463, 0.7058], ["H", "2i", 0.0337, 0.3151, 0.5676], ["H", "2i", 0.1021, 0.3862, 0.8434], ["H", "2i", 0.0843, 0.9625, 0.596], ["H", "2i", 0.1456, 0.4856, 0.1826], ["H", "2i", 0.0982, 0.6672, 0.921], ["H", "2i", 0.1506, 0.4431, 0.456], ["H", "2i", 0.1362, 0.2706, 0.4376], ["H", "2i", 0.1952, 0.6792, 0.7162], ["H", "2i", 0.275, 0.6929, 0.0843], ["H", "2i", 0.2774, 0.8519, 0.4066], ["H", "2i", 0.3357, 0.5379, 0.9467], ["H", "2i", 0.3496, 0.2238, 0.2933], ["H", "2i", 0.3311, 0.7569, 0.2506], ["H", "2i", 0.3994, 0.6478, 0.5364], ["H", "2i", 0.4395, 0.5513, 0.7408], ["H", "2i", 0.4852, 0.3716, 0.5994], ["H", "2i", 0.5003, 0.893, 0.4979], ["Fe", "1a", 0, 0, 0], ["C", "2i", 0.0257, 0.9704, 0.7781], ["C", "2i", 0.0448, 0.4775, 0.7858], ["C", "2i", 0.1415, 0.0033, 0.667], ["C", "2i", 0.1768, 0.1154, 0.1709], ["C", "2i", 0.1795, 0.3373, 0.4964], ["C", "2i", 0.2511, 0.5883, 0.7751], ["C", "2i", 0.2873, 0.6301, 0.8872], ["C", "2i", 0.3398, 0.0939, 0.6686], ["C", "2i", 0.3474, 0.2059, 0.2088], ["C", "2i", 0.3432, 0.1156, 0.7833], ["C", "2i", 0.4316, 0.2055, 0.0238], ["C", "2i", 0.4366, 0.7628, 0.0818], ["C", "2i", 0.4573, 0.3133, 0.5329], ["C", "2i", 0.4735, 0.8005, 0.1836], ["C", "2i", 0.4824, 0.8395, 0.4276], ["C", "2i", 0.5062, 0.2642, 0.1178]], "relaxed_in": "r²SCAN+rVV10", "starting_structure": "a measured one from the Crystallography Open Database"}, "ground_state": {"method": "r²SCAN+rVV10", "program": "dft", "energy_above_hull_meV_per_atom": 121, "band_gap_eV": 0.6, "magnetic_order": "ferromagnetic", "kind_of_order_is_decided_in_this_method": false}, "notes_on_the_results": {"notes": ["With 2% less and more volume (steps of 0.02 in ln V), and the shape and atoms relaxed, in the same magnetic order, the pressure changes by +0.27 and −0.23 GPa, which is a bulk modulus of 12.7 GPa. Each 1% of volume changes a by 0.30%, b by 0.43% and c by 0.31%, and the angles too.", "The r²SCAN+rVV10 gap changes by −14 meV when squeezed and by +13 meV when stretched, so dE/d ln V is 0.68 eV and dE/dP is −53.7 meV per GPa.", "The least direct gap changes by −12 meV when squeezed and by +11 meV when stretched, so its dE/d ln V is 0.58 eV and its dE/dP is −45.5 meV per GPa.", "The moments are too weak for a slope, at 0.033 μB per atom. From the squeezed cell to the stretched one, the integral of the spin density's size is 0.033, 0.033 and 0.033 μB per atom.", "A slope of under 1 eV in the volume is within the method's error, so even its sign is unsure.", "The remaining notes are on the crystal's structure and ground state.", "The magnetic order is undecided, since the lowest states are too close to rank with confidence."]}, "run_times": {"this_property": ["r²SCAN+rVV10 relaxation in a fixed cell, 11 runs (73 atoms, 72 k-points, spin-polarised): from 40 s (1 step) to 10 min (7 steps) on 16 vCPUs, summing to 49 min.", "r²SCAN+rVV10 single point with band energies, 3 runs (73 atoms, 72 k-points, spin-polarised): from 39 s (bands at 52 k-points) to 2.4 min (bands at 61 k-points) on 16 vCPUs, summing to 3.7 min.", "Together these used 14 vCPU-hours."]}}